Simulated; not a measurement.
{"formula": "C19H16O2", "space_group": "P-1", "property": "refractive index and optical absorption", "method": {"name": "r²SCAN+rVV10 by independent particles, moved to HSE06's gap, without excitons, local fields, phonons or spin–orbit coupling", "program": "dft", "known_error": "In our tests on three crystals of molecules or rare-gas atoms the refractive index was 6 to 9% too high, partly because their relaxed cells are denser than the measured ones."}, "notes": ["Local fields, which are strong in a molecule or a molecular ion, would lower the index most along its bonds, and can halve the birefringence, though they hardly changed a carbonate's.", "The onsets rest on HSE06's gap, which is too narrow in such crystals, and leave out excitons, which lower a real edge and so take back much of that error, or reverse it. In our two tests, that gap lay 0.3 and 0.4 eV above the measured edge of absorption.", "Coordinates of k are in the reciprocal axes of the conventional cell.", "The remaining notes are on the crystal's structure and ground state.", "In a crystal of molecules, the gap in r²SCAN+rVV10 was typically 35 to 45% narrower than by G₀W₀ in our tests."], "structure": {"cell": {"a": 8.571, "b": 8.842, "c": 10.808, "alpha": 110.94, "beta": 100.54, "gamma": 108.73}, "sites": [["C", "2i", 0.0583, 0.2301, 0.3398], ["C", "2i", 0.0533, 0.0547, 0.8645], ["C", "2i", 0.0868, 0.1018, 0.2376], ["C", "2i", 0.1131, 0.8012, 0.6627], ["C", "2i", 0.1566, 0.3525, 0.6755], ["C", "2i", 0.2049, 0.3939, 0.4515], ["C", "2i", 0.2235, 0.0848, 0.8667], ["C", "2i", 0.2188, 0.553, 0.0956], ["C", "2i", 0.2256, 0.4897, 0.1958], ["C", "2i", 0.2531, 0.9568, 0.7659], ["C", "2i", 0.2709, 0.4231, 0.5977], ["C", "2i", 0.2714, 0.8028, 0.0247], ["C", "2i", 0.2707, 0.735, 0.1335], ["C", "2i", 0.2858, 0.2819, 0.6427], ["C", "2i", 0.284, 0.6076, 0.339], ["C", "2i", 0.2958, 0.5463, 0.4467], ["C", "2i", 0.3262, 0.8512, 0.2764], ["C", "2i", 0.333, 0.7894, 0.3777], ["C", "2i", 0.4095, 0.6067, 0.6738], ["H", "2i", 0.0193, 0.2705, 0.6144], ["H", "2i", 0.0281, 0.1519, 0.9432], ["H", "2i", 0.135, 0.7006, 0.5839], ["H", "2i", 0.1451, 0.7307, 0.9396], ["H", "2i", 0.1859, 0.4483, 0.7823], ["H", "2i", 0.2192, 0.1273, 0.2374], ["H", "2i", 0.1745, 0.459, -0.0146], ["H", "2i", 0.192, 0.3495, 0.164], ["H", "2i", 0.2394, 0.1497, 0.5571], ["H", "2i", 0.3021, 0.9449, 0.0697], ["H", "2i", 0.3325, 0.2057, 0.9482], ["H", "2i", 0.3853, 0.9772, 0.7681], ["H", "2i", 0.3664, 0.9929, 0.3094], ["H", "2i", 0.3686, 0.7834, 0.9753], ["H", "2i", 0.3765, 0.8823, 0.4879], ["H", "2i", 0.4048, 0.3256, 0.7268], ["O", "2i", 0.4203, 0.6763, 0.579], ["O", "2i", 0.5035, 0.6929, 0.7951]], "relaxed_in": "r²SCAN+rVV10", "starting_structure": "a measured one from the Crystallography Open Database"}, "values": {"refractive_index_at_long_wavelengths": 1.8, "electronic_permittivity": 3.22, "refractive_index_at_589_nm": 1.85, "refractive_index_at_589_nm_by_polarisation": {"at 10° from a": 1.69, "at 46° from c": 1.88, "at 33° from b": 1.98}, "birefringence_at_long_wavelengths": 0.232, "birefringence_at_589_nm": 0.297, "abbe_number": 17, "onset_of_direct_absorption_at_1_per_μm_eV": 3.98, "onset_above_band_gap_eV": 0.05, "onset_of_direct_absorption_at_10_per_μm_eV": 3.98, "direct_absorption_at_589_nm_per_μm": 0, "efficiency_of_an_ideal_solar_cell_0.5_μm_thick_by_direct_absorption_percent": 0.0}, "ground_state": {"method": "r²SCAN+rVV10", "program": "dft", "energy_above_hull_meV_per_atom": 193, "magnetic_order": "none"}, "notes_on_the_results": {"notes": ["Every transition is moved up by 0.77 eV, which makes the least direct gap 3.98 eV, as in HSE06. The band gap in HSE06 is 3.93 eV, and without phonons nothing is absorbed between the two.", "The transition across r²SCAN+rVV10's least direct gap, at a point near k = (0.19, −0.6, 0.23), is allowed: its Kane energy 2|p|²/m is 1.26 eV, as a mean over polarisations.", "Some polarisation reaches 1 per μm at 3.98 eV, and at 4.78 eV all of them do, a spread of 0.79 eV. The first polarisation lies at 39° from b and the last at 18° from a, 60° apart.", "Up to 11 eV, the mean ε₂, smoothed by 0.1 eV, has peaks of 3.9 at 4.2 eV, 1.8 at 5.2 eV, 5.6 at 6.0 eV and 1.5 at 8.1 eV.", "The remaining notes are on the crystal's structure and ground state.", "Its volume ends 7% smaller than in the measured structure from which it began. The calculation leaves out thermal and zero-point expansion."]}, "run_times": {"this_property": ["HSE06 single point with band energies (74 atoms, 12 k-points, bands at 8 k-points): 46 s on 32 vCPUs (Intel Xeon).", "r²SCAN+rVV10 single point with independent-particle optics (74 atoms, 36 k-points, 275 bands, k·p interpolation between the k-points): 2.1 min on 16 vCPUs (Intel Xeon).", "r²SCAN+rVV10 single point with independent-particle optics (74 atoms, 36 k-points, 1 k-point for the optics, 101 empty bands): 23 s on 16 vCPUs (AMD EPYC).", "Together these used 64 vCPU-minutes."]}}